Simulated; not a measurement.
{"formula": "LiYGa4", "space_group": "P-6m2", "property": "surface energy and work function", "of": {"face": "(1 0 -1 0)", "terminations": ["Li (out of LiY), with 2 Ga at 1.24 Å beneath it as cut", "Y (out of LiY), with 2 Ga at 1.24 Å beneath it as cut"]}, "method": {"name": "r²SCAN on a slab", "program": "dft", "known_error": "In our r²SCAN tests, work functions were 0.2 eV too low on average and up to 0.7 (37 faces of 16 crystals), and five elements' mean surface energies within 21% of measurement; compounds' are untested."}, "notes": ["The surface stress is rough: in our test on one face of a metal, it went from 0.8 to 1.9 N/m with the mesh and the thickness.", "The cut shares one plane's atoms unevenly between the two sides, and a face that ends in a whole plane can have very different values.", "The cut breaks 20.2 Li–Ga (2.80 to 3.13 Å), 20.2 Y–Ga (2.92 to 3.28 Å), 6.7 Ga–Ga (2.55 Å) and 6.7 Li–Y (3.46 Å) bonds per nm², for the two new faces together.", "The slab's two sides differ, so its energy and stress are their means, and any pair of numbers is in the order of the terminations.", "The slab is bare and stoichiometric. A learned potential (PET-OMat) chose its cut and starting positions, from which r²SCAN relaxed it, with its middle held. A reconstruction may have been missed, and no other thickness was tried."], "values": {"mean_surface_energy_J_per_m2": 1.22, "work_function_eV": [3.34, 3.1], "mean_tensile_surface_stress_averaged_over_directions_N_per_m": 0.9, "outer_atoms_move_out_from_slab_middle_A": [{"Li": -0.4}, {"Y": -0.38}]}, "structure": {"cell": {"a": 4.297, "c": 6.911}, "sites": [["Li", "1a", 0, 0, 0], ["Y", "1b", 0, 0, 0.5], ["Ga", "2h", "1/3", "2/3", 0.1891], ["Ga", "2i", "2/3", "1/3", 0.2769]], "relaxed_in": "r²SCAN", "starting_structure": "a measured one from the Crystallography Open Database", "slab": {"atoms": 24, "thickness_A": 14.9, "surface_cell": {"a": 4.3, "b": 6.91, "gamma": 90.0}}}, "ground_state": {"method": "r²SCAN", "program": "dft", "energy_above_hull_meV_per_atom": 0, "magnetic_order": "none"}, "notes_on_the_results": {"notes": ["Relaxing forms new Ga–Ga bonds of 2.82 Å in place of severed ones.", "Another cut of this face gives 1.23 J/m², as the mean of its two sides."]}, "run_times": {"this_property": ["The learned potential PET-OMat, first guess at the structure, which DFT may not use (6 atoms): 7 s on 4 vCPUs (Intel Xeon).", "The learned potential PET-OMat, screening and relaxations of candidate slabs, 3 runs (at most 112 atoms): from 56 s (1 face) to 6.8 min (12 faces) on 16 vCPUs (AMD EPYC), summing to 8.7 min.", "r²SCAN relaxation in a fixed cell (12 atoms, 81 k-points, cell with vacuum, 5 steps): 14 s on 4 vCPUs (AMD EPYC 9R45).", "r²SCAN relaxation in a fixed cell, 5 runs (cell with vacuum): from 24 s (24 atoms, 54 k-points, 6 steps) to 2.6 min (60 atoms, 25 k-points, 5 steps) on 16 vCPUs, summing to 5.6 min.", "r²SCAN single point, 7 runs: from 19 s (12 atoms, 169 k-points, cell with vacuum) to 5.4 min (30 atoms, 91 k-points, cell with vacuum) on 4 vCPUs (Intel Xeon), summing to 14 min.", "r²SCAN single point, 3 runs (24 atoms, 104 k-points, cell with vacuum): 21 to 43 s each on 16 vCPUs, summing to 88 s.", "r²SCAN single point (60 atoms, 49 k-points, cell with vacuum): 7 s on one H100 GPU.", "Together these used 5.2 vCPU-hours and 7 s of an H100.", "These runs were for 6 cuts of its faces together."]}}